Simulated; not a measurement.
{"formula": "K4Ac3PuO8", "space_group": "R-3m", "property": "relaxed structure and formation energy", "method": {"name": "r²SCAN", "program": "dft", "known_error": "On compounds of Pa to Cm in our tests, with or without rVV10, it missed over 50 measured formation enthalpies by 0.07 to 0.08 eV per atom and 147 volumes by 2.2% on average."}, "notes": ["A learned potential took the relaxation's first steps, and DFT finished it. No distortion of lower symmetry was looked for, except any that an order of spins or orbitals brings, so the crystal may be unstable against one.", "The values with spin–orbit coupling rest on a further run, with no atom moved and the spins started along c. All the others leave it out. With Pa to Cm we haven't tested the coupling's effect on the formation energy against measurement, and it can differ much between functionals and between programs.", "The hull is built from a list of measured and predicted phases of these elements, in the same method. Most of those were relaxed by a learned potential and then loosely by DFT, which in a few left the potential's cell as it was.", "In our tests the cohesive energies of Th to Cm missed by up to 1 eV per atom.", "The density takes Pu's mass number as 244.", "A label such as K1 counts that element's sites, in the structure's order.", "The formation energy is relative to bcc K, fcc Ac, distorted δ-Pu (not its usual form, antiferromagnetic in r²SCAN, unlike the real metal) and O₂ molecules.", "Our list of phases has no other structure of this formula, so none was compared.", "A partly filled 5f shell has several states in r²SCAN, and a calculation can end in one that is up to 0.1 eV per atom above the lowest, with another gap and another ranking of the magnetic orders.", "The moments on plutonium are the spins alone, without the orbital moment, which opposes the spin and is usually as large or larger. The real moments on plutonium, and their order, may be quite different, or they may vanish. With five 5f electrons plutonium's real moment is about 1 μB at most, and with six it is zero, so a larger spin here doesn't mean a larger real moment.", "Actinium and plutonium have no stable isotopes, so this crystal is radioactive.", "With spin–orbit coupling a gap in r²SCAN is usually too narrow, so it needn't be nearer the real one than the gap without.", "r²SCAN can choose the wrong magnetic order, or give one to a crystal that really has none."], "caution": "Some of these results are doubtful; see the notes after them.", "structure": {"cell": {"a": 7.583, "c": 18.749}, "sites": [["K", "3a", 0, 0, 0], ["K", "9e", 0.5, 0, 0], ["Ac", "9d", 0.5, 0, 0.5], ["Pu", "3b", 0, 0, 0.5], ["O", "6c", 0, 0, 0.2331], ["O", "18h", 0.1603, 0.8397, 0.5648]], "relaxed_in": "r²SCAN", "before_relaxation": {"source": "a calculated one from the Alexandria database", "space_group": "R-3m", "cell": {"a": 7.602, "c": 19.025}, "sites": [["K", "3a", 0, 0, 0], ["K", "9e", 0.5, 0, 0], ["Ac", "9d", 0.5, 0, 0.5], ["Pu", "3b", 0, 0, 0.5], ["O", "6c", 0, 0, 0.2323], ["O", "18h", 0.1592, 0.8408, 0.5638]]}}, "values": {"formation_energy_eV_per_atom": -2.748, "energy_above_hull_meV_per_atom": 30, "cohesive_energy_eV_per_atom": 5.24, "band_gap_eV": 0.99, "density_g_per_cm3": 6.45, "volume_Å3_per_atom": 19.45, "magnetic_order": "ferromagnetic", "kind_of_order_is_decided_in_this_method": false, "net_moment_μB_per_formula_unit": 5.0, "formation_energy_with_spin_orbit_eV_per_atom": -2.743, "band_gap_with_spin_orbit_eV": 0.74, "dimensions_of_bonding": 3, "is_polar": false, "nearest_neighbours_Å": {"Pu–O": 2.43, "Ac–O": 2.52, "K–O": 2.87}, "neighbours": {"K1": "6 O at 2.97 Å [KO₆ octahedron, angles 83 to 97°]", "K2": "6 O (4 at 2.87 and 2 at 2.89 Å) [KO₆ octahedron, angles 79 to 101°]", "Ac": "6 O (2 at 2.52 and 4 at 2.54 Å) [AcO₆ octahedron, angles 78 to 102°]", "Pu": "6 O at 2.43 Å [PuO₆ octahedron, angles 83 to 97°]", "O1": "3 Ac at 2.52 Å and 3 K at 2.89 Å", "O2": "1 Pu at 2.43 Å, 2 Ac at 2.54 Å and 3 K (2 at 2.87 and 1 at 2.97 Å)"}, "shortest_distances_of_other_pairs_Å": {"K–K": 3.79, "Ac–Ac": 3.79, "Ac–Pu": 3.79, "K–Ac": 3.82, "K–Pu": 3.82}, "lowest_mixture_of_other_formulas": [{"formula": "K2PuO3", "space_group": "C2/c", "share_of_atoms": 0.375, "formation_energy_eV_per_atom": -2.559, "structure_is_by_analogy": true}, {"formula": "Ac2O3", "space_group": "P-3m1", "share_of_atoms": 0.312, "formation_energy_eV_per_atom": -3.6, "structure_is_from": "the Materials Project"}, {"formula": "KAcO2", "space_group": "R-3m", "share_of_atoms": 0.25, "formation_energy_eV_per_atom": -2.775, "structure_is_by_analogy": true}, {"formula": "K", "share_of_atoms": 0.062}], "energy_above_that_mixture_meV_per_atom": 30}, "notes_on_the_results": {"notes": ["Through its 6 O, Ac shares edges with 4 Ac and 2 Pu. Through its 6 O, Pu shares edges with 6 Ac. That count leaves out K.", "The magnetic order is undecided, since the lowest states are too close to rank with confidence. The spins lie 7.6 Å or more apart and hardly couple, so they would be paramagnetic at all but the lowest temperatures.", "A distortion to a lower symmetry shifts atoms by up to 0.01 Å, which is averaged out in the structure that is given. Before that averaging, Pu has 6 O (4 at 2.42 and 2 at 2.45 Å).", "Whether the band gap is direct is left open, since the calculated cell is nearly 4 copies of a smaller one, whose bands it folds together. r²SCAN puts the filled 5f levels of plutonium too high and the empty ones too low, so the real gap may be much wider than r²SCAN's, as it was by 1.5 to 2 eV in our tests of three dioxides."]}, "run_times": {"relaxation_and_ground_state": ["The learned potential PET-OMat, first guess at the structure, which DFT may not use (16 atoms): 10 s on 4 vCPUs (AMD EPYC).", "r²SCAN single point, 4 runs (16 atoms, spin-polarised): from 45 s (3×3×3 k-mesh) to 71 s (98 k-points, light settings) on 4 vCPUs (Intel Xeon), summing to 3.7 min.", "r²SCAN single point, 15 runs (spin-polarised): from 20 s (32 atoms, 64 k-points, light settings) to 2.3 min (16 atoms, 9×9×9 k-mesh) on 16 vCPUs, summing to 13 min.", "r²SCAN relaxation, 3 runs (spin-polarised): from 2.1 min (16 atoms, 5×5×5 k-mesh, 6 steps) to 4.3 min (16 atoms, 72 k-points, 14 steps) on 16 vCPUs (Intel Xeon), summing to 9.4 min.", "r²SCAN single point with band energies, 3 runs (16 atoms, spin-polarised): from 41 s (5×5×5 k-mesh, bands at 134 k-points) to 75 s (5×5×5 k-mesh, bands at 5 k-points) on 16 vCPUs, summing to 2.6 min.", "r²SCAN+SOC single point with band energies, 2 runs (16 atoms, 48 k-points): 5.5 min (bands at 15 k-points) and 11 min (with a search for the band edges over many further k-points) on 16 vCPUs (Intel Xeon).", "Together these used 11 vCPU-hours."]}}